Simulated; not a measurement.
{"formula": "VIr", "space_group": "Cmmm", "property": "phonon-limited electrical resistivity", "method": {"name": "An attempt at harmonic phonons and their coupling to each spin's electrons by linear response in PBEsol, without spin–orbit coupling", "program": "dft", "known_error": "It leaves out magnons and disorder of the spins, and in our tests it gave 0.24 to 0.79 times the measured resistivities of seven magnets that are ordered at 300 K, and Fe's current a polarisation of 21%, against 77% measured in a film (arXiv:2412.20531)."}, "notes": ["It's in PBEsol since the DFT code's linear response in r²SCAN doesn't take magnets."], "caution": "The crystal's structure or ground state is in some doubt; see the notes after the results.", "structure": {"cell": {"a": 5.745, "b": 6.731, "c": 2.811}, "sites": [["V", "4g", 0.2034, 0, 0], ["Ir", "4j", 0, 0.2832, 0.5]], "relaxed_in": "r²SCAN", "starting_structure": "a measured one from the Crystallography Open Database"}, "values": {"resistivity_300K_microohm_cm": null}, "ground_state": {"method": "r²SCAN", "program": "dft", "energy_above_hull_meV_per_atom": 0, "magnetic_order": "antiferromagnetic", "kind_of_order_is_decided_in_this_method": false}, "notes_on_the_results": {"notes": ["No value is given. PBEsol loses its moments, so the response would be of another state than the ground state's. Either state may be the real one.", "The remaining notes are on the crystal's structure and ground state.", "The magnetic order is undecided, since the lowest states are too close to rank with confidence. DFT often gives a metal weak moments that the real one lacks, so this one's may not be real."]}, "run_times": {"this_property": ["PBEsol single point (4 atoms, 168 k-points, spin-polarised): 5 s on 4 vCPUs (AMD EPYC).", "PBEsol relaxation (4 atoms, 686 k-points, 7 steps): 9 s on 4 vCPUs (AMD EPYC).", "PBEsol relaxation, 2 runs (4 atoms, 4,000 k-points): 16 s (6 steps) and 18 s (spin-polarised, 2 steps) on 16 vCPUs (AMD EPYC).", "Together these used 10 vCPU-minutes."]}}